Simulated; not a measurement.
{"formula": "HgZnS2", "space_group": "Pna2_1", "property": "orbital make-up of the electronic states", "method": {"name": "r²SCAN, with Löwdin's projections of the states", "program": "our DFT code", "known_error": "In our tests on 61 crystals, our DFT code and VASP agreed within 0.05 eV on a centre and 1 point on a share nine times in ten, but another choice of orbitals often changes a share by 10 to 60% of itself, and typically moves a centre by 0.1 eV, or by 0.3 for an early metal's d and 0.7 for a metal's p."}, "notes": ["Our DFT code projects the states on free atoms' orbitals, made orthogonal by Löwdin's method, and our own script averages over energy, so counts and shares are approximate.", "A shell's centre is the mean energy of the middle 80% of its filled states, over all its element's atoms, and its marks are the means around their 10% and 90% points. Its count includes its share of the bonds, so a formally empty shell has one too.", "In our tests against measurement (in arXiv:1505.05245 and arXiv:2007.11150), r²SCAN put the d states of Zn and Cd 1.6 to 3.2 eV too high.", "Energies are from the valence-band top, and states are counted down to −17 eV. A shell may have gaps between its marks, so its centre is a mean and needn't be a level. Weight in a distant band can pull a mark far out, and the centre too.", "The shares of the highest filled and the lowest empty state are means over any states that are degenerate with them. Those within 0.3 eV can differ, since a flatter band nearby can outweigh that state.", "These states are calculated without spin–orbit coupling, which would split Hg 5d."], "caution": "Some of these results are doubtful; see the notes after them.", "structure": {"cell": {"a": 6.876, "b": 8.001, "c": 6.549}, "sites": [["Hg", "4a", 0.0878, 0.1244, 0], ["Zn", "4a", 0.0781, 0.6258, 0.0032], ["S", "4a", 0.0664, 0.6099, 0.6467], ["S", "4a", 0.0975, 0.1397, 0.6096]], "relaxed_in": "r²SCAN", "starting_structure": "a calculated one from the Alexandria database"}, "values": {"filled_shells": {"Hg 5d": {"electrons_per_atom": 10.0, "centre_eV": -6.32, "lower_mark_eV": -6.8, "upper_mark_eV": -4.5}, "Zn 3d": {"electrons_per_atom": 10.0, "centre_eV": -6.25, "lower_mark_eV": -6.7, "upper_mark_eV": -5.3}, "S 3p": {"electrons_per_atom": 5.1, "centre_eV": -2.63, "lower_mark_eV": -6.2, "upper_mark_eV": -0.8}}, "shares_within_0.3_eV_of_the_valence_band_top_percent": {"S 3p": 86, "Hg 5d": 8, "Zn 3d": 5, "the rest": 2}, "shares_within_0.3_eV_of_the_conduction_band_bottom_percent": {"S 3p": 16, "the rest": 83}, "shares_of_the_highest_filled_state_percent": {"S 3p": 86, "Hg 5d": 8, "Zn 3d": 5, "the rest": 1}, "shares_of_the_lowest_empty_state_percent": {"S 3p": 7, "the rest": 93}}, "ground_state": {"method": "r²SCAN", "program": "our DFT code", "energy_above_hull_meV_per_atom": 22, "magnetic_order": "none"}, "notes_on_the_results": {"notes": ["At the conduction-band bottom the band is so light that few k-points lie near it, so the shares within 0.3 eV of it may be off by 10 points.", "The rest of the states lies in shells that aren't named, such as most elements' outer s, or in no orbital, as between the atoms. At the conduction-band bottom it is so large that the named shells are a poor description. Most metals' empty p shells aren't projected on, so their neighbours' counts and shares take in part of that weight.", "The remaining notes are on the crystal's structure and ground state.", "Without spin–orbit coupling, a narrow gap in r²SCAN of a compound of Sb, Te, Hg or Tl can be too wide as well as too narrow."]}, "run_times": {"this_property": ["Our DFT code, r²SCAN single point with density of states (16 atoms, 48 k-points, 504-point k-mesh for the density of states): 47 s on 16 vCPUs (AMD EPYC)."]}}